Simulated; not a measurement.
{"formula": "MoI2", "space_group": "Cmce", "property": "relaxed structure and ground state", "method": {"name": "PBEsol", "program": "VASP 6.6.1", "in_general": "The crystal is relaxed with density functional theory in VASP, a plane-wave PAW code, using PBEsol, a GGA functional, with spin. DFT starts from a learned potential's guess (PET-MAD or PET-OMat) where that lies near the starting structure, and from the starting structure too where the guess goes far. A few collinear magnetic orders are tried wherever a moment survives, and the relaxation keeps the starting symmetry unless such an order lowers it. All this is at 0 K, for perfectly ordered crystals, without zero-point energy, spin–orbit coupling, a Hubbard U or long-range dispersion forces. VASP gives the energies, forces and stresses, and our own optimiser moves the atoms and the cell, with the stress corrected for the finite cutoff.", "caveats": ["Spin–orbit coupling, which is left out, may narrow this gap. In our tests on 207 iodides, pooled over methods from PBE and r²SCAN to hybrids and G₀W₀, it took 0.2 eV off the gap in the median, and up to 0.5."]}, "values": {"volume_Å3_per_atom": 35.45, "density_g_per_cm3": 5.46, "formation_energy_eV_per_atom": -0.394, "band_gap_eV": 1.71, "least_direct_gap_eV": 1.71, "magnetic_order": "none"}, "structure": {"cell": {"a": 16.227, "b": 12.547, "c": 12.537}, "sites": [["Mo", "8d", 0.1158, 0, 0], ["Mo", "8f", 0, 0.0673, 0.134], ["Mo", "8f", 0, 0.134, 0.9328], ["I", "8d", 0.2889, 0, 0], ["I", "8f", 0, 0.154, 0.346], ["I", "16g", 0.1197, 0.0695, 0.7908], ["I", "16g", 0.1199, 0.209, 0.0694]], "relaxed_in": "PBEsol", "starting_structure": "a measured one from the Crystallography Open Database", "before_relaxation": {"space_group": "Cmce", "cell": {"a": 15.803, "b": 12.562, "c": 12.562}, "sites": [["Mo", "8d", 0.1193, 0, 0], ["Mo", "8f", 0, 0.0654, 0.1356], ["Mo", "8f", 0, 0.1357, 0.9347], ["I", "8d", 0.2968, 0, 0], ["I", "8f", 0, 0.1505, 0.3492], ["I", "16g", 0.1233, 0.0736, 0.7915], ["I", "16g", 0.1237, 0.2086, 0.0733]]}}, "measured": ["Measured at an unlisted temperature: a = 15.803 Å, b = 12.562 Å and c = 12.562 Å (Zhurnal Neorganicheskoi Khimii 26, 1964, 1981; COD 1529547). The relaxed volume is 2.4% larger. In the measured cell, the relaxed fractional coordinates put every atom within 0.13 Å of its measured place."], "notes_on_the_results": {"notes": ["Relaxed MoI₂: space group Cmce, 36 atoms in the primitive cell, 35.45 Å³ per atom, 5.46 g/cm³", "Neighbours: Mo1, Mo2 and Mo3 have 4 Mo at 2.66 Å and 5 I at 2.76 to 2.87 Å. I1 has 1 Mo at 2.81 Å. I2 has 2 Mo at 2.87 Å (135° apart). I3 and I4 have 3 Mo at 2.76 to 2.77 Å.", "The strongest bonds, judged by their lengths, form layers, and the shortest contact between those is I–I at 4.03 Å.", "DFT ends in this structure both from the starting structure and from a learned potential's guess.", "Formation energy: −0.394 eV per atom, from bcc Mo (space group Im-3m) and solid I₂ (space group Cmce).", "Magnetism: no moments survive from a start with parallel spins.", "Band gap (PBEsol): 1.71 eV, direct, at a point near k = (0, 0.48, 0.39). The conduction bands are as low at the zone-boundary point k = (0.5, 0.5, 0.5), to within 0.01 eV. Spin–orbit coupling, which is left out, may narrow this gap. In our tests on 207 iodides, pooled over methods from PBE and r²SCAN to hybrids and G₀W₀, it took 0.2 eV off the gap in the median, and up to 0.5. Here k is in the reciprocal axes of the conventional cell."]}, "run_times": {"this_calculation": ["The learned potential PET-MAD, first guess at the structure, which DFT may not use (36 atoms): 13 s on 4 vCPUs (Intel Xeon).", "VASP, PBEsol single point, 2 runs (36 atoms, 4 k-points, spin-polarised, light settings): 3.6 to 22 min each on 32 vCPUs.", "The learned potential PET-OMat, finite-difference Hessian to precondition DFT's relaxation, 3 runs (36 atoms): 10 to 12 s each on 4 vCPUs, summing to 33 s.", "VASP, PBEsol relaxation, 3 runs (36 atoms): from 8.7 min (4 k-points, 4 steps) to 18 min (16 k-points, 3 steps) on 32 vCPUs, summing to 40 min.", "VASP, PBEsol single point with band energies (36 atoms, 8 k-points, bands at 72 k-points): 27 min on 32 vCPUs (AMD EPYC).", "Together these used 50 vCPU-hours."]}}